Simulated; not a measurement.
{"formula": "Cs2RbCeCl6", "space_group": "Fm-3m", "property": "magnetic ground state among collinear orders", "method": {"name": "r²SCAN+U (U = 1 eV on Ce)", "program": "dft", "known_error": "On oxides and halides of Ce and uranium we have tested it on only two measured magnets, which are too few to give its error."}, "notes": ["The moments are spins alone, and a site's is that within a sphere whose radius is about 0.4 of its atom's shortest bond.", "The electrons with a U may settle in several states, and this is the lowest that a search found in this cell. The moment on Ce is the spin alone, without the orbital moment, which opposes the spin and is usually larger.", "In our tests on UO₂, CeO₂ and CeF₃, the gap in r²SCAN+U was about 1 to 3 eV too narrow (against the measured gaps in Chen and Kaltsoyannis, J. Phys. Chem. C 126, 11426, 2022; Lukens et al., Chemical Science, 2023; and Itoh et al., Journal of Luminescence, 2009)."], "caution": "Some of these results are doubtful; see the notes after them.", "values": {"magnetic_order": "ferromagnetic", "kind_of_order_is_decided_in_this_method": false, "net_moment_μB_per_formula_unit": 1.0, "magnetisation_T": 0.029, "site_moments_μB": {"Ce": 0.99}, "list_of_orders": [{"order": "spins opposed in 2/3 of the Ce–Ce pairs at 8.25 Å", "energy_meV_per_magnetic_atom": 0.0}, {"order": "parallel spins", "energy_meV_per_magnetic_atom": 0}, {"order": "spins opposed in half of the Ce–Ce pairs at 8.25 Å", "energy_meV_per_magnetic_atom": 0.0}, {"order": "no moments", "energy_meV_per_magnetic_atom": 978}]}, "structure": {"cell": {"a": 11.674}, "sites": [["Cs", "8c", 0.25, 0.25, 0.25], ["Rb", "4a", 0, 0, 0], ["Ce", "4b", 0.5, 0.5, 0.5], ["Cl", "24e", 0.265, 0, 0]], "relaxed_in": "r²SCAN+U (U = 1 eV on Ce)", "starting_structure": "a calculated one from the Materials Project"}, "ground_state": {"method": "r²SCAN+U", "program": "dft", "energy_above_hull_meV_per_atom": 45}, "notes_on_the_results": {"notes": ["By their coarse meshes of k-points, the list's energies can be several meV off.", "The magnetic order is undecided, since the lowest states are too close to rank with confidence. One of them has opposed spins and no net moment, and the values are for another. The spins lie 8.3 Å or more apart and hardly couple, so they would be paramagnetic at all but the lowest temperatures.", "This is the lowest state found from four collinear starts. The list's distances and energies, per Ce, are from rougher runs with fewer k-points, on the structure relaxed from parallel spins. With the full k-points, and relaxed only where that promised a gain, the best other state lies within 0.1 meV per Ce of it. In the list, the state at +978 is a metal."]}}